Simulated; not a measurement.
{"formula": "CuInS2", "space_group": "Pna2_1", "property": "spontaneous polarisation and its reversal", "method": {"name": "r²SCAN, by the Berry phase along a path from a relaxed non-polar structure, at 0 K", "program": "The DFT code, with our own scripts for that structure, the path, the branch and the barrier", "known_error": "In our tests on 22 ferroelectric phases, the polarisation at 0 K was typically 28% from the one measured at finite temperature and usually too high, by half or more in all five with barriers under 5 meV per atom. At worst it was 6.6 times the measured one in SrBi₂Ta₂O₉ and 3.5 times in Sn₂P₂S₆, or 1.9 and 2.3 times other published values, which we took up only after seeing those misses. No measurement tests the barrier or the field."}, "notes": ["The polarisation is the change from the reference, a non-polar structure halfway to the reversed crystal, on the one branch that the Berry phase follows over 7 points of a path from there to the crystal, which are interpolated and not relaxed. It is the charge that this route carries, and one that moves other atoms, or turns whole molecules, can give another size or the opposite sign.", "The reference was relaxed with its symmetry held, and is given with its own axes, origin and order of sites.", "The shifts of the crystal's sites run from the reference to the crystal, and are measured from the mean of the S atoms.", "The reference is the top of the path. Another route could be easier.", "The ideal field comes from the path's steepest slope of the energy against the polarisation, with the whole crystal turning over at once. Real crystals switch at far lower fields, by moving the walls between domains, if they don't break down first.", "The search went on to far references, which take a large shear, or a shift of over 1.2 Å for some atom or 0.56 Å as a root mean square.", "Of six far references that were found, DFT was given only the two that a learned potential, PET-OMat, chose after relaxing each itself. No value here is the potential's.", "The remaining notes are on the crystal's structure and ground state.", "r²SCAN puts Cu's and Ag's filled d levels too high, so such a compound's gap is typically 0.6 to 1.1 eV too narrow, and can close."], "values": {"spontaneous_polarisation_μC_per_cm2": 60.6, "switching_barrier_upper_bound_meV_per_atom": 151, "polar_well_depth_upper_bound_meV_per_atom": 151, "ideal_switching_field_upper_bound_MV_per_cm": 31.5, "its_components_along_the_axes_μC_per_cm2": {"c": -60.6}, "quanta_between_branches_μC_per_cm2": {"c": 30.4}, "shifts_along_the_polarisation_Å": {"Cu": 0.83, "In": 0.81, "S1": -0.09, "S2": 0.09}, "reference_band_gap_eV": 0.24, "reference_energy_above_the_crystal_meV_per_atom": 151, "reference_structure": {"space_group": "Pnma", "cell": {"a": 7.039, "b": 5.894, "c": 8.193}, "sites": [["Cu", "4c", 0.0958, 0.25, 0.1323], ["In", "4c", 0.0838, 0.25, 0.6282], ["S", "4c", 0.4172, 0.25, 0.1366], ["S", "4c", 0.431, 0.25, 0.6046]]}}, "structure": {"cell": {"a": 6.769, "b": 7.797, "c": 6.432}, "sites": [["Cu", "4a", 0.0839, 0.1255, 0], ["In", "4a", 0.0869, 0.624, 0.002], ["S", "4a", 0.0714, 0.1117, 0.6425], ["S", "4a", 0.0925, 0.6389, 0.6143]], "relaxed_in": "r²SCAN", "starting_structure": "a calculated one from the Open Quantum Materials Database"}, "ground_state": {"method": "r²SCAN", "program": "dft", "energy_above_hull_meV_per_atom": 0, "magnetic_order": "none"}, "notes_on_the_results": {"notes": ["The path has a gap at every point that was calculated.", "A far one, in space group P2/c, lies 201 meV per atom above the crystal. It gives no polarisation, since it has no gap, or one under 0.15 eV, in r²SCAN (whose gaps are usually too narrow).", "A far one, in space group C222_1, lies 216 meV per atom above the crystal. It gives no polarisation, since a point on the way to it couldn't be calculated."]}, "run_times": {"this_property": ["r²SCAN relaxation, 7 runs (16 atoms): from 8 s (120 k-points, 2 steps) to 34 s (48 k-points, 17 steps) on 16 vCPUs (AMD EPYC), summing to 2.1 min.", "r²SCAN single point with band energies, 2 runs (16 atoms): 13 s (72 k-points, bands at 91 k-points) and 21 s (54 k-points, bands at 70 k-points) on 16 vCPUs (AMD EPYC).", "r²SCAN single point with band energies, 2 runs (16 atoms): 25 s (72 k-points, bands at 18 k-points) and 29 s (54 k-points, bands at 4 k-points) on 4 vCPUs (AMD EPYC).", "r²SCAN single point with Berry-phase polarisation, 8 runs (16 atoms, 150 k-points): 99 s to 2.8 min each on 4 vCPUs (AMD EPYC), summing to 17 min.", "r²SCAN single point with Berry-phase polarisation, 7 runs (16 atoms, 150 k-points): 81 s to 2.2 min each on 16 vCPUs (AMD EPYC), summing to 12 min.", "The learned potential PET-OMat, screening of polarisation-switching paths (16 atoms, 6 paths): 52 s on 4 vCPUs (AMD EPYC).", "r²SCAN single point (16 atoms, 280 k-points): 17 s on 16 vCPUs (AMD EPYC).", "r²SCAN single point (16 atoms, 96 k-points): 24 s on 4 vCPUs (AMD EPYC).", "r²SCAN single point with Berry-phase polarisation, stopped by an error, 3 runs (16 atoms, 150 k-points): 46 s to 1.7 min each on 16 vCPUs (AMD EPYC), summing to 3.3 min.", "Together these used 6.1 vCPU-hours."]}}